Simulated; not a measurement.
{"formula": "Mn4Al3", "space_group": "C2/m", "property": "a calculation that gave no result", "of": {"calculation": "magnetocrystalline anisotropy", "settings": {"functional": "r2SCAN", "self-consistent": false}}, "method": {"name": "magnetocrystalline anisotropy, for the crystal as relaxed in r²SCAN", "program": "dft"}, "notes": ["The remaining notes are on the crystal's structure and ground state.", "r²SCAN can give a metal moments that are too large, or that the real one lacks, and can choose the wrong order.", "r²SCAN's large moments on Mn made several metals' volumes over 5% too large in our tests."], "structure": {"cell": {"a": 18.981, "b": 3.792, "c": 2.825, "beta": 96.34}, "sites": [["Mn", "4i", 0.1417, 0, 0.1849], ["Mn", "4i", 0.4297, 0, 0.4203], ["Al", "2a", 0, 0, 0], ["Al", "4i", 0.2884, 0, 0.2675]], "relaxed_in": "r²SCAN", "starting_structure": "a calculated one from the Alexandria database"}, "ground_state": {"method": "r²SCAN", "program": "dft", "energy_above_hull_meV_per_atom": 112, "magnetic_order": "antiferromagnetic"}, "notes_on_the_results": {"notes": ["The anisotropy is not settled, since the spins' response to spin–orbit coupling comes out unstable. An unstable response may be the method's fault, or the calculated collinear order may be no minimum.", "The remaining notes are on the crystal's structure and ground state.", "The crystal's relaxation began in space group I4/mmm with 7 atoms in the primitive cell, and didn't keep that symmetry."]}, "run_times": {"this_calculation": ["r²SCAN single point with force-theorem magnetic anisotropy, stopped by an error, 3 runs (14 atoms, 200 k-points, spin-polarised): 54 s to 2.2 min each on 16 vCPUs (AMD EPYC), summing to 4.1 min."]}}